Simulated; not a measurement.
{"formula": "C19H15NO5", "space_group": "P-1", "property": "refractive index and optical absorption", "method": {"name": "r²SCAN+rVV10 by independent particles, moved to HSE06's gap, without excitons, local fields, phonons or spin–orbit coupling", "program": "dft", "known_error": "In our tests on three crystals of molecules or rare-gas atoms the refractive index was 6 to 9% too high, partly because their relaxed cells are denser than the measured ones."}, "notes": ["Local fields, which are strong in a molecule or a molecular ion, would lower the index most along its bonds, and can halve the birefringence, though they hardly changed a carbonate's.", "The onsets rest on HSE06's gap, which is too narrow in such crystals, and leave out excitons, which lower a real edge and so take back much of that error, or reverse it. In our two tests, that gap lay 0.3 and 0.4 eV above the measured edge of absorption.", "Coordinates of k are in the reciprocal axes of the conventional cell.", "The remaining notes are on the crystal's structure and ground state.", "In a crystal of molecules, the gap in r²SCAN+rVV10 was typically 35 to 45% narrower than by G₀W₀ in our tests."], "structure": {"cell": {"a": 8.243, "b": 8.977, "c": 10.557, "alpha": 99.52, "beta": 92.35, "gamma": 102.02}, "sites": [["C", "2i", -0.0038, 0.391, 0.1449], ["C", "2i", 0.0544, 0.0785, 0.7069], ["C", "2i", 0.0686, 0.0532, 0.833], ["C", "2i", 0.1672, 0.1968, 0.6674], ["C", "2i", 0.1939, 0.1466, 0.9206], ["C", "2i", 0.2044, 0.7141, 0.5062], ["C", "2i", 0.2132, 0.5611, 0.4718], ["C", "2i", 0.2816, 0.5867, 0.8445], ["C", "2i", 0.2935, 0.2873, 0.7558], ["C", "2i", 0.3086, 0.2643, 0.8822], ["C", "2i", 0.3213, 0.8283, 0.4638], ["C", "2i", 0.3364, 0.909, 0.1305], ["C", "2i", 0.3334, 0.3537, 0.3526], ["C", "2i", 0.3372, 0.5186, 0.3959], ["C", "2i", 0.4158, 0.5574, 0.7558], ["C", "2i", 0.4484, 0.7904, 0.3924], ["C", "2i", 0.458, 0.635, 0.3587], ["C", "2i", 0.4646, 0.322, 0.2717], ["C", "2i", 0.48, 0.164, 0.2159], ["H", "2i", 0.0192, 0.0407, 0.1385], ["H", "2i", 0.0453, 0.9951, 0.3594], ["H", "2i", 0.0529, 0.6958, 0.9401], ["H", "2i", 0.0632, 0.4971, 0.1166], ["H", "2i", 0.0757, 0.3476, 0.2078], ["H", "2i", 0.1082, 0.7458, 0.5654], ["H", "2i", 0.1246, 0.4691, 0.502], ["H", "2i", 0.1607, 0.2185, 0.5694], ["H", "2i", 0.2058, 0.1271, 1.0187], ["H", "2i", 0.2309, 0.8306, 0.159], ["H", "2i", 0.312, 0.9484, 0.4855], ["H", "2i", 0.3229, 0.9126, 0.028], ["H", "2i", 0.4099, 0.3355, 0.9482], ["H", "2i", 0.4518, 0.8747, 0.1516], ["H", "2i", 0.4619, 0.1204, 0.6398], ["O", "2i", 0.1383, 0.5761, 0.7791], ["O", "2i", 0.2232, 0.2527, 0.3835], ["O", "2i", 0.3068, 0.6091, 0.9605], ["O", "2i", 0.336, 0.0599, 0.2035], ["O", "2i", 0.3901, 0.8669, 0.8193], ["N", "2i", 0.416, 0.4068, 0.7148]], "relaxed_in": "r²SCAN+rVV10", "starting_structure": "a measured one from the Crystallography Open Database"}, "values": {"refractive_index_at_long_wavelengths": 1.8, "electronic_permittivity": 3.23, "refractive_index_at_589_nm": 1.86, "refractive_index_at_589_nm_by_polarisation": {"at 40° from c": 1.66, "at 51° from a": 1.89, "at 42° from b": 2.0}, "birefringence_at_long_wavelengths": 0.287, "birefringence_at_589_nm": 0.34, "abbe_number": 17, "onset_of_direct_absorption_at_1_per_μm_eV": 4.04, "onset_above_band_gap_eV": 0.0, "onset_of_direct_absorption_at_10_per_μm_eV": 4.04, "direct_absorption_at_589_nm_per_μm": 0, "efficiency_of_an_ideal_solar_cell_0.5_μm_thick_by_direct_absorption_percent": 0.0}, "ground_state": {"method": "r²SCAN+rVV10", "program": "dft", "energy_above_hull_meV_per_atom": 233, "magnetic_order": "none"}, "notes_on_the_results": {"notes": ["Every transition is moved up by 0.76 eV, which makes the least direct gap 4.04 eV, as in HSE06. That is also its band gap.", "The transition across r²SCAN+rVV10's least direct gap, at the zone-boundary point k = (0.5, 0, −0.5), is weak: its Kane energy 2|p|²/m is 0.95 eV, as a mean over polarisations. The first transition at that point whose mean Kane energy is 1 eV or more lies 0.19 eV higher. But absorption is strong just above that gap, so the transition across the least direct gap doesn't describe the edge.", "Some polarisation reaches 1 per μm at 4.04 eV, and at 4.22 eV all of them do, a spread of 0.18 eV. The first polarisation lies at 29° from b and the last at 8° from c, 75° apart.", "Up to 11 eV, the mean ε₂, smoothed by 0.1 eV, has peaks of 3.6 at 4.2 eV, 3.3 at 5.4 eV, 4.0 at 6.1 eV and 1.6 at 7.1 eV.", "The remaining notes are on the crystal's structure and ground state.", "Its volume ends 6% smaller than in the measured structure from which it began. The calculation leaves out thermal and zero-point expansion."]}, "run_times": {"this_property": ["HSE06 single point with band energies (80 atoms, 8 k-points, bands at 5 k-points): 34 s on 32 vCPUs (Intel Xeon).", "r²SCAN+rVV10 single point with independent-particle optics (80 atoms, 30 k-points, 312 bands, k·p interpolation between the k-points): 1.9 min on 16 vCPUs (Intel Xeon).", "r²SCAN+rVV10 single point with independent-particle optics (80 atoms, 30 k-points, 1 k-point for the optics, 110 empty bands): 48 s on 16 vCPUs (Intel Xeon).", "Together these used 61 vCPU-minutes."]}}